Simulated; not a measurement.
{"formula": "Sr3Co(CN)3", "space_group": "P6_3/m", "property": "point defect", "of": {"defect": "S on N's site"}, "method": {"name": "HSE06 supercell at one k-point, with the atoms held where r²SCAN left them after a search in PBEsol, and corrected for its size", "program": "VASP 6.6.1, with our DFT code for the band gap and the permittivities, and pydefect 0.10.1 for the correction"}, "notes": ["Charges from +1 to −3 were calculated, in a supercell of 60 atoms whose images lie 10.2 Å apart. There, at one mean-value k-point, away from Γ, VASP relaxed 20 defect structures with PBEsol, and then, with r²SCAN, the best at each charge that the defect held. A relaxation stops, often at its first step in the second functional, once it is predicted to gain under 4 meV more in the first or 8 meV in the second, and that gain is counted. One that runs out of steps may have up to 50 meV left. The size correction (after Kumagai and Oba) uses a static permittivity of 10.2 to 12.8 by axis.", "HSE06 may make the gap of a non-magnetic compound of Co far too wide, as it does pyrite's by over 1 eV, so levels may lie nearer one edge or both than is given.", "The remaining notes are on the crystal's structure and ground state.", "The gap in r²SCAN is typically 20 to 30% too narrow, by our tests."], "caution": "Some of these results are doubtful; see the notes after them.", "structure": {"cell": {"a": 8.68, "c": 5.389}, "sites": [["Sr", "6h", 0.372, 0.0655, 0.25], ["Co", "2c", "1/3", "2/3", 0.25], ["C", "6h", 0.1492, 0.6957, 0.25], ["N", "6h", 0.0236, 0.7248, 0.25]], "relaxed_in": "r²SCAN", "starting_structure": "a calculated one from the Materials Project"}, "values": {"host_band_gap_eV": 1.69, "stable_charges": null, "transition_levels": [{"charges": "+1/-1", "above_valence_band_eV": null, "below_conduction_band_eV": null}, {"charges": "-1/-2", "above_valence_band_eV": 1.25, "below_conduction_band_eV": 0.44}]}, "ground_state": {"method": "r²SCAN", "program": "our DFT code", "energy_above_hull_meV_per_atom": 0, "magnetic_order": "none"}, "notes_on_the_results": {"notes": ["VASP then ran HSE06 on four of the defect's structures and on the perfect cell, with the atoms held. Those are the states that were stable in r²SCAN or might become so, and the hybrid hasn't tested any other charge. The valence-band top is the perfect cell's highest level, moved by r²SCAN's step from its k-point to the true top, and the gap of 1.7 eV is HSE06's by our DFT code.", "As the Fermi level rises through the gap, the defect's charge seems to go from +1 to −1, then −2. (+1/−1) isn't settled: at a charge of 0, the search for a trapped hole found only one that has at most a quarter of its orbital on any one atom, and whose depth this method can't give. Whatever that state's energy, the charges +1 and −1 cross 0.68 eV above the valence-band top and 1.01 eV below the conduction-band bottom, so the acceptor level is at least that deep. The charge of +1 may not be stable at all, since the state at a charge of 0 may lie lower. (−1/−2) lies 1.25 eV above the valence-band top and 0.44 eV below the conduction-band bottom.", "Counting from the valence-band top, the study from r²SCAN's energies, in the same gap, has (+1/−1) unsettled at 0.58 eV; (−1/−2) at 1.15 eV.", "At a charge of +1, it has 1 C at 1.70 Å, where N had 1 C at 1.24 Å, and lies 0.8 Å off the site. At a charge of −1, it has 6 Sr at 2.94 to 3.12 Å and 5 N at 3.25 to 3.30 Å, where N had 1 C at 1.24 Å and 3 Sr at 2.55 to 2.99 Å (of which 1 C is now 3.63 Å away), and lies 2.7 Å off the site. At a charge of −2, with one unpaired electron and 64% of the atoms' spin on one Co, it has 6 Sr at 2.96 to 3.09 Å and 5 N at 3.25 Å, where N had 1 C at 1.24 Å and 3 Sr at 2.55 to 2.99 Å (of which 1 C is now 3.68 Å away), and lies 2.8 Å off the site.", "At a charge of −1, HSE06 leaves a force of 0.9 eV/Å, net of any in the perfect cell, on an atom, so that state might gain up to some tenths of an eV by relaxing.", "At a charge of −1 and −2 it has moved so far that it is really an interstitial beside a vacancy. Only the nearest neighbours are listed, so longer bonds may be left out."], "on_the_method": {"known_error": "Twenty donors' levels were 0.13 eV from measured ones on average, but the eight deeper than 0.1 eV were 0.3 off and the worst 1.2."}}, "run_times": {"this_property": ["Our DFT code, r²SCAN single point (20 atoms, 45 k-points): 8 s on 4 vCPUs (Intel Xeon 6975P-C).", "Our DFT code, HSE06 single point with band energies (20 atoms, 45 k-points, bands at 1 k-point): 74 s on 16 vCPUs (AMD EPYC).", "Our DFT code, r²SCAN single point with band energies (20 atoms, 96 k-points, bands at 4 k-points): 18 s on 4 vCPUs (AMD EPYC).", "Our DFT code, r²SCAN DFPT Γ-point phonons, permittivity and Born charges with their ground state (20 atoms, 45 k-points, further k-points of its own for the field's response): 50 s on 16 vCPUs (AMD EPYC).", "pydefect, finite-size charge corrections, 41 runs: 2 to 4 s each on 4 vCPUs, summing to 1.8 min.", "Its runs, timed or not, include those on the perfect crystal, and the semilocal search for the defect's structures."]}}